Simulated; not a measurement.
{"formula": "K4V2O5Se2", "space_group": "C2/m", "property": "refractive index and optical absorption", "method": {"name": "r²SCAN by independent particles, moved to HSE06's gap, without excitons, local fields, phonons or spin–orbit coupling", "program": "dft", "known_error": "In our tests on 54 crystals with direct gaps over 1.2 eV, it missed the refractive index measured below the gap by 3% on average, while Abbe numbers were about a quarter too high, and absorption near the edge was often only half the measured."}, "notes": ["The onsets share the error of HSE06's gap. In our tests on 25 oxides of early transition metals to which it gave 2 to 4 eV, HSE06 missed the measured gap, mostly an edge of absorption, by 0.4 eV on average, and was usually too wide.", "Coordinates of k are in the reciprocal axes of the conventional cell.", "The remaining notes are on the crystal's structure and ground state.", "The gap in r²SCAN is typically 20 to 30% too narrow, by our tests."], "structure": {"cell": {"a": 12.492, "b": 6.171, "c": 7.712, "beta": 105.68}, "sites": [["K", "2a", 0, 0, 0], ["K", "2c", 0, 0, 0.5], ["K", "4i", 0.2848, 0, 0.3324], ["V", "4i", 0.3904, 0, 0.793], ["O", "2b", 0, 0.5, 0], ["O", "8j", 0.1001, 0.2781, 0.3244], ["Se", "4i", 0.2172, 0, 0.8428]], "relaxed_in": "r²SCAN", "starting_structure": "a calculated one, made by putting other elements into a structure from the Materials Project or the Crystallography Open Database and relaxing it with the learned potential PET-OMat"}, "values": {"refractive_index_at_long_wavelengths": 1.98, "electronic_permittivity": 3.93, "refractive_index_at_589_nm": 2.17, "refractive_index_at_589_nm_by_polarisation": {"nearly perpendicular to the ab plane": 1.93, "along b": 1.98, "at 5° from a": 2.54}, "birefringence_at_long_wavelengths": 0.352, "birefringence_at_589_nm": 0.612, "abbe_number": null, "onset_of_direct_absorption_at_1_per_μm_eV": 2.44, "onset_above_band_gap_eV": 0.19, "onset_of_direct_absorption_at_10_per_μm_eV": 2.69, "direct_absorption_at_589_nm_per_μm": 0, "efficiency_of_an_ideal_solar_cell_0.5_μm_thick_by_direct_absorption_percent": 12.7}, "ground_state": {"method": "r²SCAN", "program": "dft", "energy_above_hull_meV_per_atom": 12, "magnetic_order": "none"}, "notes_on_the_results": {"notes": ["Every transition is moved up by 0.71 eV, which makes the least direct gap 2.40 eV, as in HSE06. The band gap in HSE06 is 2.25 eV, and without phonons nothing is absorbed between the two.", "The transition across r²SCAN's least direct gap, at the zone-boundary point k = (1, 0, 0), is forbidden or nearly so: its Kane energy 2|p|²/m is under 0.01 eV. The first transition at that point whose mean Kane energy is 1 eV or more lies 2.57 eV higher.", "Some polarisation reaches 1 per μm at 2.42 eV, and each has done so by 2.89 eV. But they don't all reach it at once until 3.05 eV.", "Up to 9 eV, the mean ε₂, smoothed by 0.1 eV, has 6 peaks, of which the lowest in energy and the most prominent are 2.7 at 3.0 eV, 2.8 at 3.6 eV, 2.4 at 4.6 eV and 5.6 at 6.4 eV.", "The mean index rises by 0.3121 from 656 to 486 nm, for an Abbe number of 3.7, which doesn't count, since the crystal absorbs at or near those wavelengths.", "Sunlight (AM1.5G) offers 9.8 mA/cm² above the band gap of 2.25 eV, of which a film 500 nm thick on a mirror, with no reflection at its front, absorbs 7.1 by direct transitions. With only the radiative loss of a perfect absorber with that gap, a film's efficiency would be 12.7%."]}, "run_times": {"this_property": ["HSE06 single point with band energies (13 atoms, 36 k-points, bands at 4 k-points): 20 s on 16 vCPUs (AMD EPYC).", "r²SCAN single point with independent-particle optics (13 atoms, 72 k-points, 36-point k-mesh for the optics, 126 bands, k·p interpolation between the k-points): 88 s on 4 vCPUs (Intel Xeon).", "r²SCAN single point with independent-particle optics (13 atoms, 72 k-points, 1 k-point for the optics, 32 empty bands): 38 s on 4 vCPUs (Intel Xeon).", "Together these used 14 vCPU-minutes."]}}